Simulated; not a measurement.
{"series": "Ions by the loss of O from OsOₙ, in the gas", "what_changes": "the number of O ligands, n", "about": "These values are gathered from the members' own records, and the series may have further members that aren't given here. A pair of members is compared in the methods that have both. The methods disagree on it if two put it in opposite orders, each by more than any stated margin, and it's otherwise too close to tell if one is within that margin. Signs are counted likewise. A percentage is null where the mean size is within the margin. Agreement between methods doesn't show that they're right.", "quantities": [{"quantity": "the threshold at 0 K of dissociative attachment, with the electron on what is lost, in eV", "methods_and_checks": ["A threshold is the least energy that an electron has to bring for the parts at rest, with no barrier or resonance calculated, and a negative one means that the step gives out energy. Single points in PySCF, in a triple-zeta basis with diffuse functions (quadruple zeta for CCSD(T)), on ωB97X-D3(BJ) structures, with a shared spin–orbit shift and, unless the value is vertical, zero-point energy. A member may never have been made. Each ion has the lowest form that any start reached. Other isomers weren't searched for, and may lie lower. Thresholds of attachment aren't checked against measurements."], "members": [{"member": "e⁻ + OsO → Os + O⁻", "note": "The methods disagree on the spin of OsO: the triplet is lower in B2GP-PLYP-D3(BJ), by up to 0.03 eV. The relaxed OsO is taken as the singlet in every method. The methods disagree on the spin of OsO: the quintet is lower in PBE0-D3(BJ) and r²SCAN-D4, by up to 0.13 eV. The relaxed OsO is taken as the singlet in every method. Its own record has more doubts."}, {"member": "e⁻ + OsO2 → OsO + O⁻", "note": "The methods disagree on the spin of OsO: the triplet is lower in B2GP-PLYP-D3(BJ), by up to 0.03 eV. The relaxed OsO is taken as the singlet in every method. The methods disagree on the spin of OsO: the quintet is lower in PBE0-D3(BJ) and r²SCAN-D4, by up to 0.13 eV. The relaxed OsO is taken as the singlet in every method. Its own record has more doubts.", "ωB97M-V": 4.87, "PBE0-D3(BJ)": 5.08, "r²SCAN-D4": 5.36, "B2GP-PLYP-D3(BJ)": 5.32, "CCSD(T)": 5.09}, {"member": "e⁻ + OsO3 → OsO2 + O⁻", "ωB97M-V": 4.51, "PBE0-D3(BJ)": 4.64, "r²SCAN-D4": 4.89, "B2GP-PLYP-D3(BJ)": 5.02, "CCSD(T)": 4.81}, {"member": "e⁻ + OsO4 → OsO3 + O⁻", "note": "ωB97M-V is 0.44 eV from CCSD(T) for this value, so the main value is unsure. CCSD(T) is unsure, since its triples move it by 0.72 eV for this value.", "ωB97M-V": 2.6, "PBE0-D3(BJ)": 3.11, "r²SCAN-D4": 3.6, "B2GP-PLYP-D3(BJ)": 3.43, "CCSD(T)": 3.04}]}, {"quantity": "the threshold at 0 K of dissociative ionisation, in eV", "methods_and_checks": ["A threshold is the least energy that an electron has to bring for the parts at rest, with no barrier or resonance calculated, and a negative one means that the step gives out energy. Single points in PySCF, in a triple-zeta basis with diffuse functions (quadruple zeta for CCSD(T)), on ωB97X-D3(BJ) structures, with a shared spin–orbit shift and, unless the value is vertical, zero-point energy. A member may never have been made. Each ion has the lowest form that any start reached. Other isomers weren't searched for, and may lie lower. The check that follows covers only the members that are marked as within it. On 16 measured thresholds of dissociative ionisation (of halomethanes, three hydrides and three carbonyls), ωB97M-V is off by a mean of 0.25 eV (2.1%), which passes the limit of 3% that was set beforehand, as do its trends."], "members": [{"member": "e⁻ + OsO → Os⁺ + O + 2 e⁻", "note": "The methods disagree on the spin of OsO: the triplet is lower in B2GP-PLYP-D3(BJ), by up to 0.03 eV. The relaxed OsO is taken as the singlet in every method. The methods disagree on the spin of OsO: the quintet is lower in PBE0-D3(BJ) and r²SCAN-D4, by up to 0.13 eV. The relaxed OsO is taken as the singlet in every method. Its own record has more doubts."}, {"member": "e⁻ + OsO2 → OsO⁺ + O + 2 e⁻", "note": "CCSD(T) is unsure, since its triples move it by 0.94 eV for this value. The quartet of OsO⁺ lies too close to its sextet to be sure of its spin. Its own record has more doubts.", "ωB97M-V": 15.24, "PBE0-D3(BJ)": 15.11, "r²SCAN-D4": 15.66, "B2GP-PLYP-D3(BJ)": 15.57, "CCSD(T)": 15.34}, {"member": "e⁻ + OsO3 → OsO2⁺ + O + 2 e⁻", "note": "In ωB97M-V, OsO2⁺ is a mixture of spins (⟨S²⟩ is 0.90, against 0.75 for a pure doublet), and no energy is corrected for that.", "ωB97M-V": 15.97, "PBE0-D3(BJ)": 15.96, "r²SCAN-D4": 16.23, "B2GP-PLYP-D3(BJ)": 16.17, "CCSD(T)": 16.06}, {"member": "e⁻ + OsO4 → OsO3⁺ + O + 2 e⁻", "note": "CCSD(T) is unsure, since its triples move it by 0.67 eV for this value. In the reference determinant of B2GP-PLYP-D3(BJ), OsO3⁺ is a mixture of spins (⟨S²⟩ is 0.93, against 0.75 for a pure doublet), which makes B2GP-PLYP-D3(BJ) less sure.", "ωB97M-V": 15.43, "PBE0-D3(BJ)": 15.61, "r²SCAN-D4": 15.99, "B2GP-PLYP-D3(BJ)": 16.19, "CCSD(T)": 15.55}]}, {"quantity": "the threshold at 0 K of dissociative attachment, with the electron on what remains, in eV", "methods_and_checks": ["A threshold is the least energy that an electron has to bring for the parts at rest, with no barrier or resonance calculated, and a negative one means that the step gives out energy. Single points in PySCF, in a triple-zeta basis with diffuse functions (quadruple zeta for CCSD(T)), on ωB97X-D3(BJ) structures, with a shared spin–orbit shift and, unless the value is vertical, zero-point energy. A member may never have been made. Each ion has the lowest form that any start reached. Other isomers weren't searched for, and may lie lower. Thresholds of attachment aren't checked against measurements."], "members": [{"member": "e⁻ + OsO → Os⁻ + O", "note": "The methods disagree on the spin of OsO: the triplet is lower in B2GP-PLYP-D3(BJ), by up to 0.03 eV. The relaxed OsO is taken as the singlet in every method. The methods disagree on the spin of OsO: the quintet is lower in PBE0-D3(BJ) and r²SCAN-D4, by up to 0.13 eV. The relaxed OsO is taken as the singlet in every method. Its own record has more doubts.", "ωB97M-V": 4.04, "PBE0-D3(BJ)": 4.03, "r²SCAN-D4": 4.47, "B2GP-PLYP-D3(BJ)": 4.28}, {"member": "e⁻ + OsO2 → OsO⁻ + O", "ωB97M-V": 4.21, "PBE0-D3(BJ)": 4.33, "r²SCAN-D4": 4.72, "B2GP-PLYP-D3(BJ)": 4.63, "CCSD(T)": 4.42}, {"member": "e⁻ + OsO3 → OsO2⁻ + O", "note": "CCSD(T) is unsure, since its triples move it by 0.64 eV for this value.", "ωB97M-V": 3.0, "PBE0-D3(BJ)": 3.21, "r²SCAN-D4": 3.7, "B2GP-PLYP-D3(BJ)": 3.58, "CCSD(T)": 3.3}, {"member": "e⁻ + OsO4 → OsO3⁻ + O", "note": "ωB97M-V is 0.56 eV from CCSD(T) for this value, so the main value is unsure. CCSD(T) is unsure, since its triples move it by 1.04 eV for this value.", "ωB97M-V": 1.55, "PBE0-D3(BJ)": 2.01, "r²SCAN-D4": 2.72, "B2GP-PLYP-D3(BJ)": 2.62, "CCSD(T)": 2.12}]}]}